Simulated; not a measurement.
{"formula": "Ca2YbAsCl3", "space_group": "P4/mmm", "property": "Bader charges", "method": {"name": "r²SCAN+rVV10, with Bader's analysis of the density", "program": "our DFT code", "known_error": "In our tests on over 100 crystals, our DFT code's and VASP's mean charges of an element differed by 0.01 e in the median, and by about 0.3 e at most, in perchlorates, where our DFT code's match a calculation with all the electrons."}, "notes": ["A Bader charge is not an oxidation state: in a salt it's usually smaller, and in an alloy it also counts how the atoms share the space.", "Our own script averages the atoms' charges, and gives any maximum of the density on a bond between two like atoms of a non-metal or metalloid to those atoms.", "The values leave out spin–orbit coupling.", "The remaining notes are on the crystal's structure and ground state.", "r²SCAN binds trivalent Yb too weakly, by about 0.6 eV for each Yb atom beyond its usual error, and divalent YbCl₂ by 0.4, in our tests against measurement.", "r²SCAN puts ytterbium's filled 4f states too high, so the real gap may be much wider than r²SCAN's.", "With spin–orbit coupling a gap in r²SCAN+rVV10 is usually too narrow, so it needn't be nearer the real one than the gap without."], "structure": {"cell": {"a": 5.691, "c": 5.688}, "sites": [["Ca", "2e", 0, 0.5, 0.5], ["Yb", "1a", 0, 0, 0], ["As", "1b", 0, 0, 0.5], ["Cl", "1d", 0.5, 0.5, 0.5], ["Cl", "2f", 0, 0.5, 0]], "relaxed_in": "r²SCAN+rVV10", "starting_structure": "a calculated one from the Open Quantum Materials Database"}, "values": {"mean_charges_e": {"Ca": 1.5, "Yb": 1.52, "As": -1.97, "Cl": -0.85}, "mean_basin_volumes_Å3": {"Ca": 13.6, "Yb": 17.0, "As": 38.8, "Cl": 33.2}}, "ground_state": {"method": "r²SCAN+rVV10", "program": "our DFT code", "energy_above_hull_meV_per_atom": 8, "magnetic_order": "none"}, "notes_on_the_results": {"notes": ["The remaining notes are on the crystal's structure and ground state.", "Spin–orbit coupling takes the ground state's density of states at the Fermi level from 0.00 to 1.55 per eV per atom."]}, "run_times": {"this_property": ["Our DFT code, r²SCAN+rVV10 single point with Bader charges (7 atoms, 200 k-points): 11 s on 4 vCPUs (AMD EPYC)."]}}